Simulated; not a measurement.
{"formula": "C2H2CaO4", "space_group": "P4_32_12", "property": "band gap under pressure", "method": {"name": "r²SCAN+rVV10, from cells of slightly less and more volume with the shape and atoms relaxed, at 0 K", "program": "dft", "known_error": "In our tests of r²SCAN on nine mostly stiff crystals without moments, the gap's dE/d ln V was on average 1.0 eV from the measured one and its dE/dP 7 meV per GPa, though a soft crystal's error per GPa can be many times that."}, "notes": ["The remaining notes are on the crystal's structure and ground state.", "The gap in r²SCAN+rVV10 is typically 20 to 30% too narrow, by our tests."], "values": {"gap_slope_with_pressure_meV_per_GPa": -52.7, "gap_slope_with_log_volume_eV": 1.72, "least_direct_gap_slope_with_log_volume_eV": 1.23, "hydrostatic_bulk_modulus_GPa": 32.6}, "structure": {"cell": {"a": 6.793, "c": 8.912}, "sites": [["Ca", "4a", 0.211, 0.211, 0], ["H", "8b", 0.1086, 0.6733, 0.1855], ["C", "8b", 0.1806, 0.701, 0.0766], ["O", "8b", 0.0552, 0.2784, 0.245], ["O", "8b", 0.1251, 0.7843, 0.4612]], "relaxed_in": "r²SCAN+rVV10", "starting_structure": "a measured one from the Crystallography Open Database"}, "ground_state": {"method": "r²SCAN+rVV10", "program": "dft", "energy_above_hull_meV_per_atom": 147, "band_gap_eV": 5.12, "magnetic_order": "none"}, "notes_on_the_results": {"notes": ["With 2% less and more volume (steps of 0.02 in ln V), and the shape and atoms relaxed, the pressure changes by +0.70 and −0.60 GPa, which is a bulk modulus of 32.6 GPa. Each 1% of volume changes a by 0.14% and c by 0.72%.", "The r²SCAN+rVV10 gap changes by −34 meV when squeezed and by +34 meV when stretched, so dE/d ln V is 1.72 eV and dE/dP is −52.7 meV per GPa.", "The least direct gap changes by −25 meV when squeezed and by +24 meV when stretched, so its dE/d ln V is 1.23 eV and its dE/dP is −37.7 meV per GPa."]}, "run_times": {"this_property": ["r²SCAN+rVV10 relaxation in a fixed cell, 7 runs (36 atoms, 96 k-points): from 15 s (5 steps) to 35 s (7 steps) on 16 vCPUs (AMD EPYC), summing to 3.0 min.", "r²SCAN+rVV10 single point with band energies, 3 runs (36 atoms, 36 k-points, bands at 30 k-points): 14 to 16 s each on 16 vCPUs (AMD EPYC), summing to 45 s.", "Together these used 60 vCPU-minutes."]}}